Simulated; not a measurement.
{"formula": "WSb2O6", "space_group": "P-1", "property": "point defect", "of": {"defect": "N on O's site", "site": ["O", "2i", 0.0246, 0.7439, 0.9432]}, "method": {"name": "HSE06 supercell at one k-point, with the atoms held where r²SCAN left them after a search in PBEsol, and corrected for its size", "program": "VASP 6.6.1, with our DFT code for the band gap and the permittivities, and pydefect 0.10.1 for the correction"}, "notes": ["Only the nearest neighbours are listed, so longer bonds may be left out.", "The remaining notes are on the crystal's structure and ground state.", "The gap in r²SCAN is typically 20 to 30% too narrow, by our tests."], "caution": "Some of these results are doubtful; see the notes after them.", "values": {"host_band_gap_eV": 2.44, "stable_charges": null, "transition_levels": [{"charges": "+3/+2", "above_valence_band_eV": 0.29, "below_conduction_band_eV": 2.15}, {"charges": "+2/-1", "above_valence_band_eV": null, "below_conduction_band_eV": null}]}, "structure": {"cell": {"a": 7.471, "b": 7.501, "c": 10.252, "alpha": 70.81, "beta": 71.17, "gamma": 83.31}, "sites": [["W", "2i", 0.2277, 0.2714, 0.0107], ["W", "2i", 0.2681, 0.7734, -0.0002], ["Sb", "2i", 0.0683, 0.1255, 0.671], ["Sb", "2i", 0.1279, 0.5683, 0.6682], ["Sb", "2i", 0.3787, 0.9235, 0.3335], ["Sb", "2i", 0.425, 0.374, 0.3319], ["O", "2i", 0.0246, 0.7439, 0.9432], ["O", "2i", 0.0895, 0.7337, 0.1866], ["O", "2i", 0.1241, 0.8023, 0.434], ["O", "2i", 0.1942, 0.3774, 0.5635], ["O", "2i", 0.2424, 0.0895, 0.1852], ["O", "2i", 0.2504, 0.4747, 0.0599], ["O", "2i", 0.2453, 0.0253, 0.9435], ["O", "2i", 0.2659, 0.4031, 0.813], ["O", "2i", 0.3079, 0.1173, 0.4354], ["O", "2i", 0.3833, 0.69, 0.5626], ["O", "2i", 0.4011, 0.7576, 0.8147], ["O", "2i", 0.4749, 0.7541, 0.0577]], "relaxed_in": "r²SCAN", "starting_structure": "a calculated one from the Materials Cloud three-dimensional crystals database, as copied in the data set Massive Atomic Diversity"}, "ground_state": {"method": "r²SCAN", "program": "our DFT code", "energy_above_hull_meV_per_atom": 0, "magnetic_order": "none"}, "notes_on_the_results": {"notes": ["Charges from +3 to −1 were calculated, in a supercell of 72 atoms whose images lie 10.0 Å apart. There, at one mean-value k-point, away from Γ, VASP relaxed 17 defect structures with PBEsol, and then, with r²SCAN, the best at each charge that the defect held. A relaxation stops, often at its first step in the second functional, once it is predicted to gain under 4 meV more in the first or 8 meV in the second, and that gain is counted. One that runs out of steps may have up to 50 meV left. The size correction (after Kumagai and Oba) uses a static permittivity of 19 to 76 by axis. Of three sites it is on the one that is lowest at a charge of −1, by 0.21 and 0.21 eV in PBEsol. Its other charges were started only there, and on another site its levels may differ. Of the twelve sites that O has, only three were calculated.", "VASP then ran HSE06 on six of the defect's structures and on the perfect cell, with the atoms held. Those are the states that were stable in r²SCAN or might become so, and the hybrid hasn't tested any other charge. The valence-band top is the perfect cell's highest level, moved by r²SCAN's step from its k-point to the true top, and the gap of 2.4 eV is HSE06's by our DFT code. These values leave out spin–orbit coupling, which narrows the ground state's gap by 0.02 eV.", "The study in r²SCAN has these doubts. The closed shell at a charge of +1 came out unstable beside a stable open one, from whose structure it wasn't started. So a lower form or spin of it may have been missed, and its energy and levels aren't settled. The hybrid ran only on its structures, so a level beside a charge of +1 isn't settled here either.", "As the Fermi level rises through the gap, the defect's charge seems to go from +3 to +2, then −1. (+3/+2) lies 0.29 eV above the valence-band top and 2.15 eV below the conduction-band bottom. (+2/−1) isn't settled, and came out 0.96 eV above the valence-band top and 1.48 eV below the conduction-band bottom. It takes more than one electron at once (negative U), and there the charge +1 lies 0.40 eV higher and 0 lies 0.57 eV higher.", "Counting from the valence-band top, the study from r²SCAN's energies, in the same gap, has (+3/+2) at 0.36 eV; (+2/−1) at 0.84 eV. Not all of that study's levels are settled.", "At a charge of −1, it has 2 W at 1.76 to 2.05 Å, where O had 2 W at 1.80 to 2.14 Å. At a charge of +2, with one unpaired electron and 79% of the atoms' spin on one N and one O, it has 1 O at 1.35 Å and 1 W at 2.07 Å, where O had 2 W at 1.80 to 2.14 Å (of which 1 W is now 2.16 Å away), and lies 0.7 Å off the site, and one O atom has moved 0.7 Å towards the defect's site. At a charge of +3, it has 1 O at 1.27 Å and 1 W at 2.10 Å, where O had 2 W at 1.80 to 2.14 Å (of which 1 W is now 2.26 Å away), and lies 0.9 Å off the site.", "At a charge of +3, HSE06 leaves a force of 1.7 eV/Å, net of any in the perfect cell, on an atom, so that state might gain up to some tenths of an eV by relaxing.", "That near the valence-band top, and at so high a charge, (+3/+2) may not lie in the gap at all, given the error of the correction for the cell's size.", "In the study in r²SCAN, the last hole at a charge of +3 is bound hardly more deeply, if at all, than one that traps itself in the perfect crystal, which gains 0.35 eV with its self-interaction avoided. So it may belong or pass to the host, and that charge may not be stable. In such a compound of W, HSE06's gap may be too wide as well as too narrow, and the levels' depths err with it."], "on_the_method": {"known_error": "Only two deep acceptors' levels were checked, which were 0.06 and 0.13 eV deeper than measured."}}, "run_times": {"this_property": ["Our DFT code, r²SCAN single point (36 atoms, 18 k-points): 23 s on 4 vCPUs (Intel Xeon 6975P-C).", "Our DFT code, HSE06 single point (36 atoms, 18 k-points): 93 s on 32 vCPUs (AMD EPYC).", "Our DFT code, r²SCAN single point with band energies (36 atoms, 45 k-points, bands at 4 k-points): 56 s on 4 vCPUs (Intel Xeon 6975P-C).", "Our DFT code, r²SCAN DFPT Γ-point phonons, permittivity and Born charges with their ground state (36 atoms, 40 k-points, further k-points of its own for the field's response): 6.6 min on 16 vCPUs (AMD EPYC).", "Our DFT code, r²SCAN DFPT Γ-point phonons with their ground state (36 atoms, 140 k-points): 23 min on 16 vCPUs (AMD EPYC).", "pydefect, finite-size charge corrections, 29 runs: 2 to 4 s each on 4 vCPUs, summing to 75 s.", "Its runs, timed or not, include those on the perfect crystal, and the semilocal search for the defect's structures."]}}